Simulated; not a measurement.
{"formula": "Bi6MgO8(SO4)2", "space_group": "C2", "property": "point defect", "of": {"defect": "N on O's site", "site": ["O", "4c", 0.1192, 0.6775, 0.1723]}, "method": {"name": "HSE06 supercell at one k-point, with the atoms held where r²SCAN left them after a search in PBEsol, and corrected for its size", "program": "VASP 6.6.1, with our DFT code for the band gap and the permittivities, and pydefect 0.10.1 for the correction"}, "notes": ["Only the nearest neighbours are listed, so longer bonds may be left out.", "The remaining notes are on the crystal's structure and ground state.", "With spin–orbit coupling a gap in r²SCAN is usually too narrow, so it needn't be nearer the real one than the gap without."], "caution": "Some of these results are doubtful; see the notes after them.", "values": {"host_band_gap_eV": 4.3, "stable_charges": null, "transition_levels": [{"charges": "+3/+2", "above_valence_band_eV": 0.28, "below_conduction_band_eV": 4.03}, {"charges": "+2/-1", "above_valence_band_eV": null, "below_conduction_band_eV": null}]}, "structure": {"cell": {"a": 15.557, "b": 5.543, "c": 11.347, "beta": 131.85}, "sites": [["Bi", "4c", 0.0221, 0, 0.6947], ["Bi", "4c", 0.1535, 0.5054, 0.6457], ["Bi", "4c", 0.1608, 0.5787, 0.9906], ["Mg", "2a", 0, 0.9898, 0], ["S", "4c", 0.142, 0.4674, 0.2733], ["O", "2b", 0, 0.2774, 0.5], ["O", "2b", 0, 0.7558, 0.5], ["O", "4c", 0.0696, 0.4965, 0.3145], ["O", "4c", 0.093, 0.9313, 0.9436], ["O", "4c", 0.1061, 0.2437, 0.1776], ["O", "4c", 0.1192, 0.6775, 0.1723], ["O", "4c", 0.1622, 0.7286, 0.8111], ["O", "4c", 0.1729, 0.2339, 0.8141], ["O", "4c", 0.2348, 0.9551, 0.5871]], "relaxed_in": "r²SCAN", "starting_structure": "a guess, made by putting other elements into another crystal's structure, and relaxing or resizing it with learned potentials"}, "ground_state": {"method": "r²SCAN", "program": "our DFT code", "energy_above_hull_meV_per_atom": 0, "magnetic_order": "none"}, "notes_on_the_results": {"notes": ["Charges from +3 to −1 were calculated, in a supercell of 75 atoms whose images lie 11.3 Å apart. There, at one mean-value k-point, away from Γ, VASP relaxed 20 defect structures with PBEsol, and then, with r²SCAN, the best at each charge that the defect held. A relaxation stops, often at its first step in the second functional, once it is predicted to gain under 4 meV more in the first or 8 meV in the second, and that gain is counted. One that runs out of steps may have up to 50 meV left. The size correction (after Kumagai and Oba) uses a static permittivity of 13 to 28 by axis. Of three sites it is on the one that is lowest at a charge of −1, by 0.29 and 0.36 eV in PBEsol. Its other charges were started only there, and on another site its levels may differ. Of the nine sites that O has, only three were calculated.", "VASP then ran HSE06 on five of the defect's structures and on the perfect cell, with the atoms held. Those are the states that were stable in r²SCAN or might become so, and the hybrid hasn't tested any other charge. The valence-band top is the perfect cell's highest level, moved by r²SCAN's step from its k-point to the true top, and the gap of 4.3 eV is HSE06's by our DFT code. These values leave out spin–orbit coupling, which narrows the ground state's gap by 0.33 eV.", "The study in r²SCAN has these doubts. The closed shell at a charge of +1 came out unstable beside a stable open one, from whose structure it wasn't started. So a lower form or spin of it may have been missed, and its energy and levels aren't settled. The hybrid ran only on its structures, so a level beside a charge of +1 isn't settled here either.", "As the Fermi level rises through the gap, the defect's charge seems to go from +3 to +2, then −1. (+3/+2) lies 0.28 eV above the valence-band top and 4.03 eV below the conduction-band bottom. (+2/−1) isn't settled, and came out 1.70 eV above the valence-band top and 2.60 eV below the conduction-band bottom. It takes more than one electron at once (negative U), and there the charge +1 lies 0.20 eV higher and 0 lies 0.36 eV higher.", "Counting from the valence-band top, the study from r²SCAN's energies, in the same gap, has (+3/+2) at 0.38 eV; (+2/−1) at 1.61 eV. Not all of that study's levels are settled.", "At a charge of −1, it has 1 S at 1.53 Å, 1 Mg at 2.20 Å and 1 Bi at 2.29 Å, where O had 1 S at 1.50 Å and 1 Mg at 2.33 Å. At a charge of +2, with one unpaired electron and 87% of the atoms' spin on one N and one O, it has 1 O at 1.31 Å, where O had 1 S at 1.50 Å (of which 1 S is now 1.71 Å away), and one O atom has moved 1.7 Å towards the defect's site. At a charge of +3, it has 1 O at 1.23 Å, where O had 1 S at 1.50 Å (of which 1 S is now 1.79 Å away), and one O atom has moved 1.8 Å towards the defect's site.", "At a charge of +3, HSE06 leaves a force of 1.2 eV/Å, net of any in the perfect cell, on an atom, so that state might gain up to some tenths of an eV by relaxing.", "That near the valence-band top, and at so high a charge, (+3/+2) may not lie in the gap at all, given the error of the correction for the cell's size.", "In the study in r²SCAN, the last hole at a charge of +3 is bound hardly more deeply, if at all, than one that traps itself in the perfect crystal, which gains 0.67 eV with its self-interaction avoided. So it may belong or pass to the host, and that charge may not be stable. In such a compound of Bi, HSE06's gap may be too wide as well as too narrow, and the levels' depths err with it.", "The remaining notes are on the crystal's structure and ground state.", "Without spin–orbit coupling, a wide gap in r²SCAN of an oxide of Bi is typically within about 10% of the measured edge of absorption."], "on_the_method": {"known_error": "Only two deep acceptors' levels were checked, which were 0.06 and 0.13 eV deeper than measured."}}, "run_times": {"this_property": ["Our DFT code, r²SCAN single point (25 atoms, 24 k-points): 19 s on 4 vCPUs (Intel Xeon).", "Our DFT code, HSE06 single point with band energies (25 atoms, 24 k-points, bands at 1 k-point): 2.5 min on 16 vCPUs (Intel Xeon).", "Our DFT code, r²SCAN single point with band energies (25 atoms, 72 k-points, bands at 4 k-points): 15 s on 16 vCPUs (Intel Xeon).", "Our DFT code, r²SCAN DFPT Γ-point phonons, permittivity and Born charges with their ground state (25 atoms, 24 k-points, further k-points of its own for the field's response): 2.3 min on 16 vCPUs (Intel Xeon).", "pydefect, finite-size charge corrections, 25 runs: 2 to 3 s each on 4 vCPUs, summing to 59 s.", "Its runs, timed or not, include those on the perfect crystal, and the semilocal search for the defect's structures."]}}